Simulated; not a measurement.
{"formula": "MgIn2VF6", "space_group": "Fm-3m", "property": "magnetocrystalline anisotropy and orbital moments", "method": {"name": "r²SCAN with spin–orbit coupling, by second variation with a local stand-in for r²SCAN's exchange–correlation kernel in the spins' response", "program": "dft", "known_error": "We haven't tested its orbital moments against measurements."}, "notes": ["These values belong to the calculated collinear order, which may well not be the real one, and another order would have others.", "The crystal and its order are cubic, so to second order in the coupling no direction is favoured. The fourth-order constant that is left isn't calculated.", "Orbital moments are means over a site's atoms, within atomic spheres, in second variation, and positive where parallel to the atom's spin.", "The finest k-mesh has 64 points, with 86 empty bands and a smearing of 0.05 eV.", "The remaining notes are on the crystal's structure and ground state.", "In our tests on five chlorides and bromides, the gap in r²SCAN with a U was up to 1.5 eV too narrow. We have tested no fluoride, whose gap may be several eV too narrow.", "r²SCAN+U can choose the wrong magnetic order, or give one to a crystal that really has none."], "caution": "The crystal's structure or ground state is in some doubt; see the notes after the results.", "structure": {"cell": {"a": 8.254}, "sites": [["Mg", "4a", 0, 0, 0], ["In", "8c", 0.25, 0.25, 0.25], ["V", "4b", 0.5, 0.5, 0.5], ["F", "24e", 0.244, 0, 0]], "relaxed_in": "r²SCAN+U (U = 1 eV on V)", "starting_structure": "a calculated one from the Alexandria database"}, "values": {"anisotropy_constant_MJ_per_m3": null, "spin_magnetisation_T": 0.25, "orbital_moments_μB": {"spins along a": {"V": -0.025}}}, "ground_state": {"method": "r²SCAN+U", "program": "dft", "energy_above_hull_meV_per_atom": 76, "magnetic_order": "ferromagnetic", "kind_of_order_is_decided_in_this_method": false}, "notes_on_the_results": {"notes": ["Spin–orbit coupling is added to the collinear state by second variation. In r²SCAN the spin moments within atomic spheres are V 2.29 μB. This calculation leaves out the U, so its moments and gap differ from the ground state's. Without spin–orbit coupling, and on a rough k-mesh, the gap is about 1.2 eV.", "The remaining notes are on the crystal's structure and ground state.", "The magnetic order is undecided, since the lowest states are too close to rank with confidence.", "The gap depends on the order: in r²SCAN+U and on the same k-points, another state, with opposed spins and no net moment, has a gap that is 0.07 eV wider."]}, "run_times": {"this_property": ["r²SCAN single point with force-theorem magnetic anisotropy (10 atoms, 4×4×4 k-mesh, spin-polarised): 29 s on 4 vCPUs (Intel Xeon)."]}}